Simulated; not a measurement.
{"formula": "Mg(OH)2", "space_group": "P-3m1", "property": "the optical frequencies, with the atoms that move in each", "method": {"name": "lattice dynamics at Γ, starting from the crystal as relaxed in vdW-DF2", "program": "VASP 6.6.1", "run_in": "vdW-DF2", "as_run": ["VASP calculated the vibrations at Γ from displacements in vdW-DF2, for the relaxed crystal."], "in_general": "The harmonic frequencies at the zone centre of the primitive cell are calculated in the ground state's own method and magnetic order, for a metal or an insulator. They leave out the longitudinal shift, anharmonicity and the rest of the zone, so they can't show that a crystal is stable. Against 15 or more crystals' measurements, r²SCAN's and HSE06's highest frequency was typically 2 or 3% off, more if soft. Our DFT code gives the force constants, or VASP the forces on displaced atoms, from which our own scripts take them. The scripts impose the crystal's symmetry and the acoustic sum rule, and find the modes."}, "notes": ["VASP calculated the vibrations at Γ from displacements in vdW-DF2, for the relaxed crystal."], "values": {"lowest_optical_vibration_at_Γ_in_cm⁻¹": 267, "highest_vibration_at_Γ_without_the_longitudinal_shift_in_cm⁻¹": 3667}, "structure": {"cell": {"a": 3.209, "c": 4.918}, "sites": [["Mg", "1a", 0, 0, 0], ["O", "2d", "1/3", "2/3", 0.2127], ["H", "2d", "1/3", "2/3", 0.4093]], "relaxed_in": "vdW-DF2", "starting_structure": "a measured one from the Crystallography Open Database"}, "notes_on_the_results": {"notes": ["Optical vibrations at Γ in cm⁻¹, each with the element that has the largest share of its kinetic energy: 267 (×2, 99% O), 342 (×2, 58% Mg), 439 (94% O), 445 (×2, 92% H), 469 (58% Mg), 738 (×2, 99% H), 3651 (94% H), 3667 (94% H). In a polar crystal these are the transverse frequencies.", "Each element's frequency in cm⁻¹, if one of its atoms moved in every primitive cell, all in step, with the other atoms held, as a root mean square over sites and directions: Mg 298, O 589 and H 2110. That leaves out the forces between an atom and its own copies, the nearest 3.2 Å away, so an atom that moved alone could be far faster. The root mean square of all the frequencies at Γ, with the three acoustic ones as zero, is 1392 cm⁻¹."]}, "run_times": {"this_calculation": ["VASP, vdW-DF2 forces in one displaced cell for Γ phonons, 6 runs (5 atoms, 240 k-points): 30 to 90 s each on 16 vCPUs, summing to 5.1 min."]}}